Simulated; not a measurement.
{"formula": "FeVO4", "space_group": "Pnc2", "property": "magnetic ground state among collinear orders", "method": {"name": "r²SCAN+U (U = 2.5 eV on Fe and 1 eV on V)", "program": "dft", "known_error": "On oxides and halides with a U in our tests, it told rightly whether a magnet has a net moment or is an antiferromagnet in 158 of 184, missed measured ordered moments by 0.3 μB on average, and gave an order to 10 of 11 that really have none. Its competing phases and elements may have used any of our builds. Put on one zero, their energies agreed within 0.13 meV per atom in nine of ten, but about one magnetic run in fifty ended in another state."}, "notes": ["The moments are spins alone, and a site's is that within a sphere whose radius is about 0.4 of its atom's shortest bond.", "A label such as O2 counts that element's sites, in the structure's order.", "In our tests on oxides, the gap in r²SCAN with a U missed measured ones by 0.5 eV on average, and was about as often too wide as too narrow."], "caution": "Some of these results are doubtful; see the notes after them.", "values": {"magnetic_order": "antiferromagnetic", "kind_of_order_is_decided_in_this_method": true, "net_moment_μB_per_formula_unit": 0.0, "site_moments_μB": {"Fe": [3.96, -3.96], "V": [0.07, -0.07], "O2": [0.05, -0.05]}, "list_of_orders": [{"order": "spins opposed in all of the Fe–Fe pairs at 3.59 Å, all at 4.82 Å and none at 5.61 Å", "energy_meV_per_magnetic_atom": -64}, {"order": "the ground state's order (spins opposed in all of the Fe–Fe pairs at 3.59 Å, none at 4.82 Å and none at 5.61 Å)", "energy_meV_per_magnetic_atom": -64}, {"order": "spins opposed in half of the Fe–Fe pairs at 3.59 Å, all at 4.82 Å and all at 5.61 Å", "energy_meV_per_magnetic_atom": -38}, {"order": "spins opposed in half of the Fe–Fe pairs at 3.59 Å, none at 4.82 Å and none at 5.61 Å", "energy_meV_per_magnetic_atom": -37}, {"order": "parallel spins", "energy_meV_per_magnetic_atom": 0}]}, "structure": {"cell": {"a": 4.815, "b": 4.469, "c": 5.604}, "sites": [["Fe", "2a", 0, 0, 0], ["V", "2b", 0.5, 0, 0.3571], ["O", "4c", 0.1881, 0.2143, 0.2801], ["O", "4c", 0.3429, 0.7465, 0.5428]], "relaxed_in": "r²SCAN+U (U = 2.5 eV on Fe and 1 eV on V)", "starting_structure": "a calculated one from the Open Quantum Materials Database"}, "ground_state": {"method": "r²SCAN+U", "program": "dft", "energy_above_hull_meV_per_atom": 33}, "notes_on_the_results": {"notes": ["By their coarse meshes of k-points, the list's energies can be several meV off.", "Another structure of this formula, a measured one (COD 1525160) in space group P-1, lies 33 meV per atom below the crystal.", "Spins are opposed in all of the Fe–Fe pairs at 3.58 Å and in none at 4.47 Å. The spins form alternating (001) layers, 2.8 Å apart.", "This is the lowest state found from 11 collinear starts. The list's distances and energies, per Fe, are from rougher runs with fewer k-points, on the structure relaxed from parallel spins. With the two compared states relaxed and with the full k-points, this state lies 66 meV per Fe below parallel spins. The order that is lowest in the list has no final run to set against this one, so the pattern of the opposed spins is in doubt. The list leaves out further states, from −36 up."]}}